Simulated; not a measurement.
{"formula": "Tl2Cr3Te6", "space_group": "C2/m", "property": "relaxed structure and formation energy", "method": {"name": "r²SCAN+rVV10", "program": "our DFT code"}, "notes": ["A learned potential took the relaxation's first steps, and DFT finished it. No distortion of lower symmetry was looked for, except any that an order of spins or orbitals brings, so the crystal may be unstable against one.", "The values with spin–orbit coupling rest on a further run, with no atom moved and the spins started along c. All the others leave it out. In our tests on six compounds, our DFT code and VASP differed by 0.01 eV per atom on average in the coupling's effect on the formation energy.", "The hull is built from a list of measured and predicted phases of these elements, in the same method. Most of those were relaxed by a learned potential and then loosely by DFT, which in a few left the potential's cell as it was.", "In our tests the cohesive energies of 22 transition metals missed by 0.4 eV per atom on average, and a compound carries its elements' errors in proportion.", "Without spin–orbit coupling, which lowers free atoms of Tl, Pb, Bi and Po, the cohesive energy is too high.", "The states at the Fermi level are averaged over about 0.1 eV.", "A label such as Cr1 counts that element's sites, in the structure's order.", "The formation energy is relative to hcp Tl, antiferromagnetic bcc Cr and trigonal Te.", "Our list of phases has no other structure of this formula, so none was compared.", "r²SCAN+rVV10 can give a metal moments that are too large, or that the real one lacks, and can choose the wrong order."], "caution": "Some of these results are doubtful; see the notes after them.", "structure": {"cell": {"a": 6.92, "b": 12.016, "c": 8.123, "beta": 106.89}, "sites": [["Tl", "4g", 0, 0.1644, 0], ["Cr", "2c", 0, 0, 0.5], ["Cr", "4h", 0, 0.3295, 0.5], ["Te", "4i", 0.2711, 0, 0.3116], ["Te", "8j", 0.2329, 0.1657, 0.6919]], "relaxed_in": "r²SCAN+rVV10", "before_relaxation": {"source": "a calculated one from the Alexandria database", "space_group": "C2/m", "cell": {"a": 6.915, "b": 12.008, "c": 8.354, "beta": 106.32}, "sites": [["Tl", "4g", 0, 0.1646, 0], ["Cr", "2c", 0, 0, 0.5], ["Cr", "4h", 0, 0.3299, 0.5], ["Te", "4i", 0.2719, 0, 0.3163], ["Te", "8j", 0.23, 0.1663, 0.686]]}}, "values": {"formation_energy_eV_per_atom": -0.409, "energy_above_hull_meV_per_atom": 9, "cohesive_energy_eV_per_atom": 3.23, "band_gap_eV": 0.0, "states_at_fermi_level_per_eV_per_atom": 0.28, "unenhanced_sommerfeld_coefficient_mJ_per_K2_per_mol_of_atoms": 0.66, "density_g_per_cm3": 6.84, "volume_Å3_per_atom": 29.38, "magnetic_order": "ferromagnetic", "kind_of_order_is_decided_in_this_method": false, "net_moment_μB_per_formula_unit": 8.47, "formation_energy_with_spin_orbit_eV_per_atom": -0.39, "band_gap_with_spin_orbit_eV": 0.0, "states_at_fermi_level_with_spin_orbit_per_eV_per_atom": 0.25, "dimensions_of_bonding": 3, "is_polar": false, "nearest_neighbours_Å": {"Cr–Te": 2.73, "Tl–Te": 3.33}, "neighbours": {"Tl": "6 Te (2 at 3.33, 2 at 3.34 and 2 at 3.35 Å)", "Cr1": "6 Te at 2.74 Å [CrTe₆ octahedron, angles 86 to 94°]", "Cr2": "6 Te (2 at 2.73, 2 at 2.74 and 2 at 2.76 Å) [CrTe₆ octahedron, angles 84 to 94°]", "Te1": "3 Cr (1 at 2.74 and 2 at 2.76 Å) and 2 Tl at 3.33 Å", "Te2": "3 Cr (1 at 2.73 and 2 at 2.74 Å) and 2 Tl at 3.34 and 3.35 Å"}, "shortest_distances_of_other_pairs_Å": {"Tl–Tl": 3.95, "Cr–Cr": 3.95}, "lowest_mixture_of_other_formulas": [{"formula": "TlCrTe2", "space_group": "P-3m1", "share_of_atoms": 0.727, "formation_energy_eV_per_atom": -0.432, "structure_is_from": "the Materials Project"}, {"formula": "Cr5Te8", "space_group": "C2/m", "share_of_atoms": 0.236, "formation_energy_eV_per_atom": -0.442, "structure_is_from": "the Materials Project"}, {"formula": "Te", "share_of_atoms": 0.036}], "energy_above_that_mixture_meV_per_atom": 9}, "notes_on_the_results": {"notes": ["Through its 6 Te, Tl shares edges with 3 Tl and 6 Cr, and corners with 6 Cr. Through its 6 Te, each Cr shares edges with 4 Tl and 6 Cr, and corners with 4 Tl.", "The relaxed crystal is itself among the listed phases, one from Alexandria.", "The magnetic order is undecided, since the lowest states are too close to rank with confidence.", "Its electrons could fill whole bands, but these overlap the next by at least 1.29 eV."], "on_the_method": {"known_error": "On compounds with a large volume per atom in our tests, it missed measured formation enthalpies by 0.06 eV per atom and volumes by 1.7% on average. Its competing phases and elements may have used any of our builds. Put on one zero, their energies agreed within 0.13 meV per atom in nine of ten, but about one magnetic run in fifty ended in another state."}}, "run_times": {"relaxation_and_ground_state": ["The learned potential PET-OMat, first guess at the structure, which DFT may not use (11 atoms): 12 s on 4 vCPUs (Intel Xeon).", "Our DFT code, r²SCAN+rVV10 single point (11 atoms, 30 k-points, spin-polarised): 35 s on 4 vCPUs (Intel Xeon).", "Our DFT code, r²SCAN+rVV10 single point, 15 runs (spin-polarised, light settings): from 10 s (11 atoms, 180 k-points) to 50 s (44 atoms, 48 k-points) on 16 vCPUs, summing to 6.6 min.", "Our DFT code, r²SCAN+rVV10 relaxation, 4 runs (spin-polarised): from 32 s (11 atoms, 294 k-points, 2 steps) to 65 s (22 atoms, 75 k-points, 6 steps) on 16 vCPUs, summing to 3.2 min.", "Our DFT code, r²SCAN+rVV10 single point with band energies (11 atoms, 294 k-points, bands at 205 k-points, spin-polarised): 44 s on 16 vCPUs (AMD EPYC).", "Our DFT code, r²SCAN+rVV10 single point with density of states (11 atoms, 80 k-points, 640-point k-mesh for the density of states, spin-polarised): 22 s on 16 vCPUs (AMD EPYC).", "Our DFT code, r²SCAN+rVV10+SOC single point with density of states (11 atoms, 80 k-points, 640-point k-mesh for the density of states): 97 s on 16 vCPUs (AMD EPYC).", "Together these used 3.4 vCPU-hours."]}}